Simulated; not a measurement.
{"formula": "LiBaLaTe3", "space_group": "Cmcm", "property": "lattice thermal conductivity", "of": {"temperature_K": 300}, "method": {"name": "harmonic phonons by finite displacements in r²SCAN+rVV10", "program": "Our DFT code for the forces and phonopy 4.13 for the interpolation, with our own scripts for the force constants and sums", "known_error": "In our tests of r²SCAN, 11 of 136 crystals with a measured structure had an imaginary mode, and in 7 crystals whose lowest mode was at 20i to 73i cm⁻¹, VASP's lay within 9 cm⁻¹ of it."}, "notes": ["Wavevectors q are in the reciprocal axes of the conventional cell. After ≡ comes the shortest equivalent one.", "The values leave out spin–orbit coupling.", "The remaining notes are on the crystal's structure and ground state.", "The gap in r²SCAN+rVV10 is typically 20 to 30% too narrow, by our tests.", "With spin–orbit coupling a gap in r²SCAN+rVV10 is usually too narrow, so it needn't be nearer the real one than the gap without."], "caution": "Some of these results are doubtful; see the notes after them.", "structure": {"cell": {"a": 4.649, "b": 14.921, "c": 11.92}, "sites": [["Li", "4c", 0, 0.4727, 0.25], ["Ba", "4c", 0, 0.7502, 0.25], ["La", "4a", 0, 0, 0], ["Te", "4c", 0, 0.0765, 0.25], ["Te", "8f", 0, 0.3597, 0.0663]], "relaxed_in": "r²SCAN+rVV10", "starting_structure": "a calculated one from the Alexandria database"}, "values": {"conductivity_W_per_m_K": null}, "ground_state": {"method": "r²SCAN+rVV10", "program": "our DFT code", "energy_above_hull_meV_per_atom": 0, "magnetic_order": "none"}, "notes_on_the_results": {"notes": ["No conductivity was calculated, since the Boltzmann equation needs every phonon to be real.", "There are imaginary modes at 1 of the 6 wavevectors that were calculated. The lowest calculated mode is 16i cm⁻¹ at the zone-boundary point q = (1, 0, 0) ≡ (0, 1, 0). It has 47% of its kinetic energy on Te, 34% on Ba and 19% on La, and moves the atoms mostly along c. Ba moves furthest. So the crystal would probably distort at 0 K, unless zero-point motion prevents it. Heat can make such a structure stable, which harmonic phonons can't show."]}, "run_times": {"this_property": ["Our DFT code, r²SCAN+rVV10 single point, 57 runs: from 19 s (12 atoms, 64 k-points) to 74 s (24 atoms, 32 k-points) on 16 vCPUs, summing to 37 min.", "Our DFT code, r²SCAN DFPT permittivity and Born charges with their ground state (12 atoms, 48 k-points, further k-points of its own for the field's response): 76 s on 16 vCPUs (Intel Xeon).", "phonopy, phonon spectrum and thermal properties from given force constants (12 atoms): 5 s on 4 vCPUs (Intel Xeon).", "phonopy, phonon density of states from given force constants (12 atoms): 2 s on 4 vCPUs (Intel Xeon).", "Together these used 10 vCPU-hours."]}}